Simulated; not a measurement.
{"formula": "Pr2O3", "space_group": "P-3m1", "property": "elastic stiffness", "method": {"name": "r²SCAN, from the stresses under strains of about 1% with the atoms relaxed, at 0 K", "program": "our DFT code", "known_error": "In our tests of r²SCAN on semiconductors and insulators without moments, the bulk modulus was typically 6% from the measured one (167 crystals), and the shear modulus 4%, mostly too high (57)."}, "notes": ["The constants are the independent ones, in Voigt's notation, with x along a and y in the plane of a and b.", "The first three moduli are a polycrystal's, as Hill's means of Reuss's and Voigt's bounds, and they give the sound speeds and the Debye temperature. The hydrostatic bulk modulus is a single crystal's, in the limit of zero pressure. The minimum conductivity is Cahill's estimate of what vibrations alone would carry in the same solid fully disordered, at high temperature, and isn't the crystal's.", "An elastically stable crystal can still have unstable vibrations.", "With 4f held in the core, any softening from those electrons' order or their response to a strain is left out. In our tests on 19 such crystals of trivalent lanthanides, eight of them elements, the bulk modulus was typically 4% from the measured one.", "The remaining notes are on the crystal's structure and ground state.", "Pr is calculated as trivalent, with its 4f electrons held in the core, so their moment and levels are left out. Its PAW file is pslibrary's, regenerated with an added f projector that was set by agreement with VASP.", "Pr's filled 4f level can really lie above the anions' bands, and narrow the gap greatly.", "The gap in r²SCAN is usually too narrow, unless a real 4f level lies inside it."], "caution": "Some of these results are doubtful; see the notes after them.", "values": {"bulk_modulus_GPa": 130, "shear_modulus_GPa": 45.7, "young_modulus_GPa": 123, "poisson_ratio": 0.34, "elastically_stable": true, "elastic_constants_GPa": {"C11": 224, "C12": 133, "C13": 90.2, "C33": 147, "C44": 70.3, "C14": 35.7}, "density_g_per_cm3": 6.85, "hydrostatic_bulk_modulus_GPa": 125, "bulk_modulus_bounds_GPa": [125, 136], "shear_modulus_bounds_GPa": [35.3, 56.2], "universal_anisotropy_index": 3.1, "bulk_over_shear_modulus": 2.85, "young_moduli_along_x_y_z_GPa": [90.5, 90.5, 102], "linear_compressibilities_along_x_y_z_per_TPa": [1.57, 1.57, 4.85], "longitudinal_sound_speed_km_per_s": 5.28, "transverse_sound_speed_km_per_s": 2.58, "mean_sound_speed_km_per_s": 2.9, "debye_temperature_K": 343, "minimum_lattice_thermal_conductivity_W_per_m_K": 0.92}, "measured": ["Measured: density 6.88 g/cm³ (trigonal).", "Measured: density 6.9 g/cm³ (hexagonal, 298 K)."], "structure": {"cell": {"a": 3.895, "c": 6.086}, "sites": [["Pr", "2d", "1/3", "2/3", 0.2476], ["O", "1a", 0, 0, 0], ["O", "2d", "1/3", "2/3", 0.6453]], "relaxed_in": "r²SCAN", "starting_structure": "a calculated one from the Materials Project"}, "ground_state": {"method": "r²SCAN", "program": "our DFT code", "energy_above_hull_meV_per_atom": 0, "magnetic_order_without_4f_moments": "none"}, "notes_on_the_results": {"notes": ["The crystal is so anisotropic that its polycrystal's shear modulus, and what follows from that, is only a rough guide."]}, "run_times": {"this_property": ["Our DFT code, r²SCAN relaxation in a fixed cell for the elastic constants, 4 runs (5 atoms, 288 k-points): from 12 s (3 steps) to 15 s (4 steps) on 4 vCPUs (AMD EPYC), summing to 54 s."]}}